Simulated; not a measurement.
{"formula": "La8AsSe4S3", "space_group": "R-3m", "property": "orbital make-up of the electronic states", "method": {"name": "r²SCAN+rVV10, with Löwdin's projections of the states", "program": "our DFT code", "known_error": "In our tests on 61 crystals, our DFT code and VASP agreed within 0.05 eV on a centre and 1 point on a share nine times in ten, but another choice of orbitals often changes a share by 10 to 60% of itself, and typically moves a centre by 0.1 eV, or by 0.3 for an early metal's d and 0.7 for a metal's p."}, "notes": ["Our DFT code projects the states on free atoms' orbitals, made orthogonal by Löwdin's method, and our own script averages over energy, so counts and shares are approximate.", "A shell's centre is the mean energy of the middle 80% of its filled states, over all its element's atoms, and its marks are the means around their 10% and 90% points. Its count includes its share of the bonds, so a formally empty shell has one too.", "Energies are from the Fermi level, and states are counted down to −12 eV, or −17 for La 5d, As 4s, As 4p, Se 4p and S 3p. A shell may have gaps between its marks, so its centre is a mean and needn't be a level. Weight in a distant band can pull a mark far out, and the centre too.", "Densities of states are of both spins, and are converged to about 5%, except beside narrow peaks and in dips. Those at the Fermi level are averaged over about 0.1 eV, so beside a steep edge they take in its tail.", "The rest of the states lies in shells that aren't named, such as most elements' outer s, or in no orbital, as between the atoms. Most metals' empty p shells aren't projected on, so their neighbours' counts and shares take in part of that weight.", "The d shell of La is wide enough to take in part of the neighbours' states, so its weight in the filled states and at the Fermi level can be too high.", "The f shell of La is empty in the free atom, so its count is mixed in from other states, and its weight in the filled states and at the Fermi level depends much on the projection.", "These states are calculated without spin–orbit coupling, which would split Se 4p."], "values": {"filled_shells": {"La 5d": {"electrons_per_atom": 2.1, "centre_eV": null, "lower_mark_eV": null, "upper_mark_eV": -0.3}, "La 4f": {"electrons_per_atom": 0.2, "centre_eV": -2.38, "lower_mark_eV": -4.8, "upper_mark_eV": -0.1}, "As 4s": {"electrons_per_atom": 1.4, "centre_eV": -10.74, "lower_mark_eV": -10.8, "upper_mark_eV": -10.6}, "As 4p": {"electrons_per_atom": 3.7, "centre_eV": -2.79, "lower_mark_eV": -3.6, "upper_mark_eV": -2.5}, "Se 4p": {"electrons_per_atom": 4.5, "centre_eV": -4.27, "lower_mark_eV": -5.2, "upper_mark_eV": -3.6}, "S 3p": {"electrons_per_atom": 4.5, "centre_eV": -4.72, "lower_mark_eV": -5.4, "upper_mark_eV": -3.9}}, "states_at_the_fermi_level_per_eV_per_atom": 0.5, "mean_states_per_eV_per_atom_in_ranges_from_the_fermi_level": {"−1.5 to 0 eV": 0.28, "−0.3 to 0 eV": 0.42, "0 to 0.3 eV": 0.51, "0 to 1.5 eV": 0.96}, "shares_at_the_fermi_level_percent": {"La 5d": 72, "La 4f": 16, "Se 4p": 3, "S 3p": 2, "As 4p": 1, "the rest": 5}, "states_at_the_fermi_level_per_eV_per_atom_of_its_element": {"La 5d": 0.72, "La 4f": 0.16, "As 4s": 0.002, "As 4p": 0.078, "Se 4p": 0.067, "S 3p": 0.043}}, "structure": {"cell": {"a": 8.479, "c": 20.988}, "sites": [["La", "6c", 0, 0, 0.2562], ["La", "18h", 0.1646, 0.8354, 0.5884], ["As", "3a", 0, 0, 0], ["Se", "3b", 0, 0, 0.5], ["Se", "9d", 0.5, 0, 0.5], ["S", "9e", 0.5, 0, 0]], "relaxed_in": "r²SCAN+rVV10", "starting_structure": "a calculated one from the Alexandria database"}, "ground_state": {"method": "r²SCAN+rVV10", "program": "our DFT code", "energy_above_hull_meV_per_atom": 4, "magnetic_order": "none"}, "notes_on_the_results": {"notes": ["Part of La 5d lies far down, among the s bands, which pull its lower mark down to −9.2 eV, and can pull its centre too, which comes out at −3.27 eV, so neither is given as a value.", "Within 1.5 eV of the Fermi level the density of states, per eV and atom and averaged over about 0.1 eV, is highest (3.37) at the upper end of that range. Within 1.5 eV of the Fermi level it is lowest (0.080) at the lower end of that range."]}, "run_times": {"this_property": ["Our DFT code, r²SCAN+rVV10 single point with density of states (16 atoms, 5×5×5 k-mesh, 10×10×10 k-mesh for the density of states): 53 s on 16 vCPUs (AMD EPYC)."]}}